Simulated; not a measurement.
{"formula": "KCN", "space_group": "Pmmn", "property": "relaxed structure and ground state", "method": {"name": "BLYP", "program": "dft", "in_general": "The crystal is relaxed with density functional theory in a plane-wave PAW code, using BLYP, a GGA functional, with spin. DFT starts from a learned potential's guess (PET-MAD or PET-OMat) where that lies near the starting structure, and from the starting structure too where the guess goes far. A few collinear magnetic orders are tried wherever a moment survives, and the relaxation keeps the starting symmetry unless such an order lowers it. All this is at 0 K, for perfectly ordered crystals, without zero-point energy, spin–orbit coupling, a Hubbard U or long-range dispersion forces.", "caveats": ["At room temperature it is cubic, with its CN ions oriented at random. This is the ordered orthorhombic form that it takes when cold."]}, "structure": {"origin_choice": 2, "cell": {"a": 4.308, "b": 6.351, "c": 5.373}, "sites": [["K", "2a", 0.25, 0.25, 0.2292], ["C", "2b", 0.25, 0.75, 0.3536], ["N", "2b", 0.25, 0.75, 0.1348]], "relaxed_in": "BLYP", "starting_structure": "a calculated one from the Materials Cloud three-dimensional crystals database, as copied in the data set Massive Atomic Diversity", "before_relaxation": {"space_group": "Pmmn", "origin_choice": 2, "cell": {"a": 4.145, "b": 6.061, "c": 5.267}, "sites": [["K", "2a", 0.25, 0.25, 0.2275], ["C", "2b", 0.25, 0.75, 0.3602], ["N", "2b", 0.25, 0.75, 0.1366]]}}, "values": {"volume_Å3_per_atom": 24.5, "density_g_per_cm3": 1.47, "formation_energy_eV_per_atom": -0.413, "band_gap_eV": 5.41, "least_direct_gap_eV": 5.6, "magnetic_order": "none"}, "notes_on_the_results": {"notes": ["Relaxed KCN: space group Pmmn, 6 atoms in the primitive cell, 24.50 Å³ per atom, 1.47 g/cm³", "Neighbours: K has 4 N (2 at 2.91 and 2 at 3.22 Å) and 4 C (2 at 3.11 and 2 at 3.25 Å) [2 more C at 3.80 Å]. C has 1 N at 1.18 Å and 4 K (2 at 3.11 and 2 at 3.25 Å). N has 1 C at 1.18 Å and 4 K (2 at 2.91 and 2 at 3.22 Å).", "Formation energy: −0.413 eV per atom, from bcc K (space group Im-3m), graphite (space group P6_3/mmc) and N₂ molecules.", "Magnetism: no moments survive from a start with parallel spins.", "Band gap (BLYP): 5.41 eV, indirect, from the zone-boundary point k = (0, 0, 0.5) to Γ. The least direct gap is 5.60 eV, at a point near k = (0, 0, 0.3). Here k is in the reciprocal axes of the conventional cell."]}, "run_times": {"this_calculation": ["BLYP single point (6 atoms, 72 k-points, spin-polarised): 3 s on 4 vCPUs (AMD EPYC).", "BLYP relaxation, 3 runs (6 atoms): from 6 s (240 k-points, 2 steps) to 11 s (72 k-points, 6 steps) on 4 vCPUs, summing to 25 s.", "BLYP single point with band energies, 2 runs (6 atoms, 72 k-points): 2 s (bands at 30 k-points) and 5 s (bands at 102 k-points) on 4 vCPUs.", "Together these used 2.3 vCPU-minutes."]}}